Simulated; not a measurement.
{"formula": "Rb2CuMoSe4", "space_group": "Fddd", "property": "altermagnetism and spin splitting", "method": {"name": "r²SCAN+rVV10", "program": "dft", "known_error": "Its classing of a given order agreed with a second analysis for all 137 antiferromagnets in our tests, so it is as sure as the calculated order and structure."}, "notes": ["The remaining notes are on the crystal's structure and ground state.", "r²SCAN+rVV10 can choose the wrong magnetic order, or give one to a crystal that really has none."], "caution": "The crystal's structure or ground state is in some doubt; see the notes after the results.", "structure": {"origin_choice": 2, "cell": {"a": 5.674, "b": 13.857, "c": 24.027}, "sites": [["Rb", "16g", 0.125, 0.125, 0.4444], ["Cu", "8a", 0.125, 0.125, 0.125], ["Mo", "8b", 0.125, 0.125, 0.625], ["Se", "32h", 0.1197, 0.2756, 0.9316]], "relaxed_in": "r²SCAN+rVV10", "starting_structure": "a calculated one, made by putting other elements into a structure from the Materials Project or the Crystallography Open Database and relaxing it with the learned potential PET-OMat"}, "values": {"is_altermagnet": false, "largest_spin_moment_within_a_sphere_μB": 0.63}, "ground_state": {"method": "r²SCAN+rVV10", "program": "dft", "energy_above_hull_meV_per_atom": 23, "magnetic_order": "antiferromagnetic"}, "notes_on_the_results": {"notes": ["In the calculated order, spins are opposed in all of the Mo–Mo pairs at 5.67 Å and in 3/4 at 7.08 Å. The real crystal's pattern can be another.", "It isn't an altermagnet, since a translation takes one spin's atoms to the other's, which makes the two spins' bands the same at every k-point. None of the orders that were searched is one.", "The remaining notes are on the crystal's structure and ground state.", "Calculated moments can open a gap as narrow as this crystal's in one that is really a metal, as r²SCAN's do in TaSe₂, though a real gap may also be wider."]}}